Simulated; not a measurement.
{"series": "Sn at charge 0 in amorphous films", "what_changes": "the film", "about": "These values are gathered from the members' own records, and the series may have further members that aren't given here. A pair of members is compared in the methods that have both. The methods disagree on it if two put it in opposite orders, each by more than any stated margin, and it's otherwise too close to tell if one is within that margin. Signs are counted likewise. A percentage is null where the mean size is within the margin. Agreement between methods doesn't show that they're right.", "quantities": [{"quantity": "the barrier to moving 10 Å from the lowest site, in eV", "methods_and_checks": ["Plane-wave PAW DFT, at Γ, as means over one to four periodic amorphous cells. The cells were quenched by a learned potential, or built by bond switching with an assumed chemistry and annealed by one, and then relaxed by DFT. r²SCAN found the structures. The other methods are single points at its lowest sites and its one or two highest tops, and may themselves prefer others. DD-PBE0 is PBE0 with 1/ε∞ of exact exchange. The guest is one added atom, and a charge is the whole cell's. The barriers missed their check, as singly charged ions' barriers in SiO₂ and As₂Se₃ were about a quarter too low, and most other films and charges are unchecked. Cells scatter by about 20%, and barriers over 2.8 eV are usually too high, as lower chains are missed."], "members": [{"member": "amorphous As₂Se₃", "note": "Some have doubts on their state or path.", "r²SCAN": 1.26, "r²SCAN+rVV10": 1.25, "HSE06": 1.25, "DD-PBE0": 1.16}, {"member": "amorphous GeSe", "note": "Some have doubts on their state or path.", "r²SCAN": 1.05, "r²SCAN+rVV10": 1.05, "PBEsol": 0.91, "HSE06": 1.05, "DD-PBE0": 1.04}, {"member": "amorphous GeSe₂", "note": "Some have doubts on their state or path.", "r²SCAN": 1.46, "r²SCAN+rVV10": 1.43, "DD-PBE0": 1.48}, {"member": "amorphous GeS₂", "note": "Some have doubts on their state or path.", "r²SCAN+rVV10": 1.76, "PBEsol": 1.58, "HSE06": 1.88}, {"member": "amorphous Ge₂As₃Se₅", "note": "Some have doubts on their state or path.", "r²SCAN+rVV10": 1.81, "PBEsol": 1.31, "HSE06": 1.87, "DD-PBE0": 1.73}, {"member": "amorphous SiBCN with 8% H", "note": "Some have doubts on their state or path.", "r²SCAN": 2.2, "r²SCAN+rVV10": 2.2}, {"member": "amorphous SiOCN with 11% H", "note": "Some have doubts on their state or path.", "r²SCAN+rVV10": 2.83, "PBEsol": 2.64, "HSE06": 2.99}, {"member": "amorphous SiO₂ with one OH group to six Si", "note": "Some have doubts on their state or path.", "r²SCAN": 2.6, "r²SCAN+rVV10": 2.58, "HSE06": 2.61, "DD-PBE0": 2.84}, {"member": "amorphous SiOₓ with x = 1.5", "note": "Some have doubts on their state or path.", "r²SCAN": 1.6, "r²SCAN+rVV10": 1.58, "PBEsol": 1.09, "HSE06": 1.65, "DD-PBE0": 1.82}, {"member": "amorphous SiOₓ with x = 1.75", "r²SCAN": 2.0, "r²SCAN+rVV10": 1.97, "PBEsol": 1.81, "DD-PBE0": 2.1}, {"member": "amorphous Si₂N₂O", "note": "Some have doubts on their state or path.", "r²SCAN": 4.44, "r²SCAN+rVV10": 4.46, "PBEsol": 4.08, "HSE06": 4.4}, {"member": "amorphous Si₃N₄", "note": "Some have doubts on their state or path.", "r²SCAN": 5.68, "r²SCAN+rVV10": 5.72, "PBEsol": 5.53, "HSE06": 5.68, "DD-PBE0": 5.69}, {"member": "amorphous Si₄O₅N₂", "note": "Some have doubts on their state or path.", "r²SCAN": 3.53, "r²SCAN+rVV10": 3.49, "PBEsol": 3.05, "HSE06": 3.55, "DD-PBE0": 3.75}, {"member": "amorphous silicon oxycarbide with 9% C and no H", "note": "Some have doubts on their state or path.", "r²SCAN": 3.31, "PBEsol": 2.96, "HSE06": 3.38, "DD-PBE0": 3.46}, {"member": "borophosphosilicate glass with three B and two P to 14 Si", "note": "Some have doubts on their state or path.", "r²SCAN": 2.97, "r²SCAN+rVV10": 2.9, "HSE06": 3.03, "DD-PBE0": 3.24}, {"member": "hydrogenated amorphous carbon (a-C:H) with 36% H", "note": "Some have doubts on their state or path.", "r²SCAN": 2.78, "PBEsol": 2.83, "HSE06": 3.02, "DD-PBE0": 3.08}, {"member": "hydrogenated amorphous silicon carbide (SiC:H) with 42% H", "note": "Some have doubts on their state or path.", "r²SCAN": 2.77, "r²SCAN+rVV10": 2.74, "PBEsol": 2.49, "HSE06": 2.84, "DD-PBE0": 2.84}, {"member": "hydrogenated amorphous silicon carbonitride (SiCN:H) with 21% H", "note": "Some have doubts on their state or path.", "r²SCAN": 3.38, "r²SCAN+rVV10": 3.36, "PBEsol": 3.0, "HSE06": 3.4, "DD-PBE0": 3.38}, {"member": "hydrogenated amorphous silicon carbonitride (SiCN:H) with 39% H", "note": "Some have doubts on their state or path.", "r²SCAN": 2.68, "PBEsol": 2.48, "HSE06": 2.78, "DD-PBE0": 2.85}, {"member": "hydrogenated amorphous silicon nitride (SiN:H) with 20% H", "note": "Some have doubts on their state or path.", "r²SCAN": 3.09, "r²SCAN+rVV10": 3.08, "PBEsol": 2.61, "HSE06": 3.06, "DD-PBE0": 3.1}, {"member": "hydrogenated amorphous silicon, with 10% H", "note": "Some have doubts on their state or path.", "r²SCAN": 2.77, "r²SCAN+rVV10": 2.74, "HSE06": 2.81}, {"member": "organosilicate glass (SiCOH) with CH₂ as a quarter of its bridges", "r²SCAN": 2.36, "HSE06": 2.4, "DD-PBE0": 2.48}, {"member": "organosilicate glass (SiCOH) with one methyl group to each Si", "note": "Some have doubts on their state or path.", "PBEsol": 1.97}, {"member": "organosilicate glass (SiCOH) with one methyl group to three Si", "note": "Some have doubts on their state or path.", "r²SCAN": 2.09, "r²SCAN+rVV10": 2.06, "PBEsol": 1.87}, {"member": "organosilicate glass (SiCOH) with two methyl groups to three Si", "r²SCAN": 2.09, "PBEsol": 1.9}, {"member": "phosphosilicate glass with one P to eight Si", "note": "Some have doubts on their state or path.", "r²SCAN": 3.26, "PBEsol": 3.0, "HSE06": 3.21, "DD-PBE0": 3.36}, {"member": "porous organosilicate glass (SiCOH) with two methyl groups to three Si", "PBEsol": 1.91, "HSE06": 2.09}, {"member": "silicon-rich hydrogenated amorphous silicon nitride (SiN:H) with 13% H", "note": "Some have doubts on their state or path.", "r²SCAN": 4.78, "r²SCAN+rVV10": 4.76, "PBEsol": 4.09, "HSE06": 4.64, "DD-PBE0": 4.67}]}]}